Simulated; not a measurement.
{"formula": "TaW6Mo5", "space_group": "Immm", "property": "Bader charges", "method": {"name": "r²SCAN, with Bader's analysis of the density", "program": "our DFT code", "known_error": "In our tests on over 100 crystals, our DFT code's and VASP's mean charges of an element differed by 0.01 e in the median, and by about 0.3 e at most, in perchlorates, where our DFT code's match a calculation with all the electrons."}, "notes": ["Sites are numbered by element in the order of the structure's list, and are given only where an element's atoms differ by 0.05 e or more.", "A Bader charge is not an oxidation state: in a salt it's usually smaller, and in an alloy it also counts how the atoms share the space.", "Our own script averages the atoms' charges, and gives any maximum of the density on a bond between two like atoms of a non-metal or metalloid to those atoms.", "Electrons between the atoms, as in an electride, count as an atom's unless the density has a maximum there.", "The values leave out spin–orbit coupling."], "structure": {"cell": {"a": 4.486, "b": 6.336, "c": 13.452}, "sites": [["Ta", "2a", 0, 0, 0], ["W", "4h", 0, 0.247, 0.5], ["W", "8l", 0, 0.2514, 0.168], ["Mo", "2d", 0.5, 0, 0.5], ["Mo", "4i", 0, 0, 0.3332], ["Mo", "4j", 0.5, 0, 0.167]], "relaxed_in": "r²SCAN", "starting_structure": "a calculated one from the Alexandria database"}, "values": {"mean_charges_e": {"Ta": 0.71, "W": -0.17, "Mo": 0.07}, "charges_of_unlike_sites_e": {"W1": -0.23, "W2": -0.15}, "mean_basin_volumes_Å3": {"Ta": 14.2, "W": 16.9, "Mo": 15.1}}, "ground_state": {"method": "r²SCAN", "program": "our DFT code", "energy_above_hull_meV_per_atom": 21, "magnetic_order": "none"}, "run_times": {"this_property": ["Our DFT code, r²SCAN single point with Bader charges (12 atoms, 480 k-points): 23 s on 16 vCPUs (AMD EPYC)."]}}